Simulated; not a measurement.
{"formula": "C6H16F6N2OTi", "space_group": "P-1", "property": "Bader charges", "method": {"name": "r²SCAN+rVV10, with Bader's analysis of the density", "program": "our DFT code", "known_error": "In our tests on over 100 crystals, our DFT code's and VASP's mean charges of an element differed by 0.01 e in the median, and by about 0.3 e at most, in perchlorates, where our DFT code's match a calculation with all the electrons."}, "notes": ["Sites are numbered by element in the order of the structure's list, and are given only where an element's atoms differ by 0.05 e or more.", "A Bader charge is not an oxidation state: in a salt it's usually smaller, and in an alloy it also counts how the atoms share the space.", "Our own script averages the atoms' charges, and gives any maximum of the density on a bond between two like atoms of a non-metal or metalloid to those atoms.", "The remaining notes are on the crystal's structure and ground state.", "In a crystal of molecules, the gap in r²SCAN+rVV10 was typically 35 to 45% narrower than by G₀W₀ in our tests."], "structure": {"cell": {"a": 6.658, "b": 6.673, "c": 12.976, "alpha": 81.11, "beta": 87.5, "gamma": 64.57}, "sites": [["N", "2i", 0.2572, 0.2554, 0.1721], ["N", "2i", 0.4596, 0.3573, 0.2961], ["H", "2i", 0.0087, 0.3499, 0.2822], ["H", "2i", 0.0253, 0.4369, 0.8266], ["H", "2i", 0.1586, 0.5482, 0.3669], ["H", "2i", 0.1672, 0.2191, 0.1208], ["H", "2i", 0.2126, 0.6821, 0.2461], ["H", "2i", 0.2127, 0.5072, 0.5751], ["H", "2i", 0.2843, 0.9719, 0.2774], ["H", "2i", 0.3038, 0.5018, 0.0668], ["H", "2i", 0.2754, 0.7797, 0.8024], ["H", "2i", 0.352, 0.9835, 0.6446], ["H", "2i", 0.3744, 0.1403, 0.4038], ["H", "2i", 0.4577, 0.3269, 0.5751], ["H", "2i", 0.4246, 0.4814, 0.8282], ["H", "2i", 0.4533, 0.5942, 0.6549], ["H", "2i", 0.5039, 0.2216, 0.0603], ["H", "2i", 0.4727, 0.0598, 0.7958], ["Ti", "1a", 0, 0, 0], ["Ti", "1b", 0, 0, 0.5], ["C", "2i", 0.0925, 0.4318, 0.2299], ["C", "2i", 0.2203, 0.5247, 0.2885], ["C", "2i", 0.392, 0.0509, 0.2473], ["C", "2i", 0.4086, 0.3411, 0.1121], ["C", "2i", 0.439, 0.6393, 0.809], ["C", "2i", 0.4754, 0.1276, 0.3348], ["O", "2i", 0.3447, 0.4187, 0.6197], ["F", "2i", 0.037, 0.2664, 0.4886], ["F", "2i", 0.0417, 0.9525, 0.6442], ["F", "2i", 0.064, 0.7262, 0.9518], ["F", "2i", 0.1414, 0.0837, 0.886], ["F", "2i", 0.2673, 0.8722, 0.0779], ["F", "2i", 0.3074, 0.8343, 0.4848]], "relaxed_in": "r²SCAN+rVV10", "starting_structure": "a measured one from the Crystallography Open Database"}, "values": {"mean_charges_e": {"N": -1.08, "H": 0.23, "Ti": 2.53, "C": 0.26, "O": -1.24, "F": -0.72}, "charges_of_unlike_sites_e": {"H1": 0.11, "H2": 0.13, "H3": 0.11, "H4": 0.53, "H5": 0.1, "H6": 0.63, "H7": 0.11, "H8": 0.12, "H9": 0.13, "H10": 0.13, "H11": 0.11, "H12": 0.63, "H13": 0.09, "H14": 0.53, "H15": 0.12, "H16": 0.11}, "mean_basin_volumes_Å3": {"N": 8.7, "H": 4.5, "Ti": 6.4, "C": 7.8, "O": 18.9, "F": 15.3}}, "ground_state": {"method": "r²SCAN+rVV10", "program": "our DFT code", "energy_above_hull_meV_per_atom": 117, "magnetic_order": "none"}, "notes_on_the_results": {"notes": ["The remaining notes are on the crystal's structure and ground state.", "Its volume ends 7% smaller than in the measured structure from which it began. The calculation leaves out thermal and zero-point expansion."]}, "run_times": {"this_property": ["Our DFT code, r²SCAN+rVV10 single point with Bader charges (64 atoms, 96 k-points): 58 s on 16 vCPUs (Intel Xeon)."]}}